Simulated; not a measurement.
{"formula": "Ta4Co4Si7", "space_group": "I4/mmm", "property": "plasma frequency and Fermi velocity", "method": {"name": "r²SCAN", "program": "The DFT code and BoltzTraP2 26.3.1", "known_error": "In our tests on 28 metals, its plasma frequencies missed the measured ones by 13% in the median and were mostly too high, most of all in the magnets Fe and FeSn, at 1.7 and 2.6 times the measured."}, "notes": ["BoltzTraP2 interpolated the bands from 4964 irreducible k-points. The sums over the Fermi surface are at 300 K, without spin–orbit coupling. The plasma frequency is Drude's, unscreened. All electrons are taken to have one mean free path λ, which isn't calculated. Correlations that make electrons heavier are left out.", "These are the figures of the magnetic order that is given, and can change much with that order."], "caution": "The crystal's structure or ground state is in some doubt; see the notes after the results.", "values": {"plasma_frequency_eV": 2.38, "rms_fermi_velocity_1e5_m_per_s": 2.51, "resistivity_times_mean_free_path_1e-16_ohm_m2": 24.4, "lowest_plasma_frequency_eV": 2.2, "highest_plasma_frequency_eV": 2.7, "resistivity_times_mean_free_path_along_best_axis_1e-16_ohm_m2": 22.2, "resistivity_times_mean_free_path_along_worst_axis_1e-16_ohm_m2": 25.6}, "structure": {"cell": {"a": 12.452, "c": 4.933}, "sites": [["Ta", "8h", 0.3663, 0.3663, 0], ["Ta", "8i", 0.1905, 0, 0], ["Co", "16k", 0.1489, 0.6489, 0.25], ["Si", "4e", 0, 0, 0.2509], ["Si", "8h", 0.2092, 0.2092, 0], ["Si", "8i", 0.4055, 0, 0], ["Si", "8j", 0.2007, 0.5, 0]], "relaxed_in": "r²SCAN", "starting_structure": "a calculated one from the Materials Project"}, "ground_state": {"method": "r²SCAN", "program": "dft", "energy_above_hull_meV_per_atom": 0, "magnetic_order": "antiferromagnetic", "kind_of_order_is_decided_in_this_method": false}, "notes_on_the_results": {"notes": ["The plasma frequency is 2.20 eV in the ab plane and 2.70 along c, with a root mean square of 2.38.", "The resistivity times λ is 25.6 × 10⁻¹⁶ Ω m² in the ab plane and 22.2 along c, with a harmonic mean of 24.4.", "The remaining notes are on the crystal's structure and ground state.", "The magnetic order is undecided, since the lowest states are too close to rank with confidence. DFT often gives a metal weak moments that the real one lacks, so this one's may not be real."]}, "run_times": {"this_property": ["r²SCAN single point with band energies, 31 runs (30 atoms, 320 k-points, spin-polarised): from 54 s (bands at 44 k-points) to 3.0 min (bands at 331 k-points) on 16 vCPUs, summing to 66 min.", "BoltzTraP2, band interpolation and Boltzmann transport, 5 runs (30 atoms, 22 bands): from 4 s (44 irreducible k-points) to 22 s (1,781 irreducible k-points) on 4 vCPUs (Intel Xeon), summing to 40 s.", "BoltzTraP2, band interpolation and Boltzmann transport (30 atoms, 22 bands, 4,964 irreducible k-points): 94 s on 32 vCPUs (Intel Xeon).", "Together these used 18 vCPU-hours."]}}